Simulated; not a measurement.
{"formula": "BaB6", "space_group": "Pm-3m", "property": "pair of antisites", "of": {"defect": "B and Ba on each other's sites", "charge": 0}, "method": {"name": "r²SCAN supercell, relaxed in a fixed cell", "program": "dft", "known_error": "It wasn't checked against measurement; in our tests larger cells changed it by up to 0.52 eV, and may change it by more where the two atoms aren't neighbours or leave their sites."}, "caution": "The crystal's structure or ground state is in some doubt; see the notes after the results.", "structure": {"cell": {"a": 4.268}, "sites": [["Ba", "1a", 0, 0, 0], ["B", "6f", 0.2058, 0.5, 0.5]], "relaxed_in": "r²SCAN", "starting_structure": "a measured one from the Crystallography Open Database"}, "values": {"energy_to_exchange_two_nearby_atoms_eV": null}, "ground_state": {"method": "r²SCAN", "program": "dft", "energy_above_hull_meV_per_atom": 0, "magnetic_order": "none"}, "notes_on_the_results": {"notes": ["Its energy isn't settled. It seems to shift the Fermi level of so small a supercell, which can make its energy far too high. In a supercell of 84 atoms that repeats every 10.5 Å, the calculation gave 15.32 eV for the exchange of B–Ba (4.54 Å). A lone swap's energy in this crystal may be very different, so nothing here counts as a value. A learned potential (PET-OMat) gave DFT its first guess. B–Ba (3.14 Å) doesn't count, since on relaxing one of the two atoms goes back to its own site.", "The remaining notes are on the crystal's structure and ground state.", "The ground state's bands, in r²SCAN, touch or overlap only slightly, and that functional can close a real gap."]}, "run_times": {"this_property": ["The learned potential PET-OMat, relaxations of a supercell with an antisite pair, 2 runs (84 atoms, 1 defect position): 52 s to 2.5 min each on 16 vCPUs (AMD EPYC).", "r²SCAN relaxation in a fixed cell, 6 runs (84 atoms, 18 k-points): from 47 s (7 steps) to 3.0 min (32 steps) on 16 vCPUs (AMD EPYC), summing to 9.3 min.", "r²SCAN single point, 8 runs (84 atoms): from 60 s (36 k-points) to 2.5 min (18 k-points, spin-polarised) on 16 vCPUs (AMD EPYC), summing to 12 min.", "r²SCAN single point, 2 runs (7 atoms): 5 s (432 k-points) and 6 s (216 k-points) on 4 vCPUs (AMD EPYC).", "Together these used 6.5 vCPU-hours.", "Its runs, timed or not, include those on the perfect crystal."]}}